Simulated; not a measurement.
{"formula": "RbCuCdS2", "space_group": "Cmme", "property": "effective masses", "method": {"name": "r²SCAN+rVV10 without spin–orbit coupling or phonons, as the bare bands' conductivity masses, averaged over each edge's carriers at 300 K", "program": "The DFT code and BoltzTraP2 26.3.1", "known_error": "In our tests against HSE06 with spin–orbit coupling, r²SCAN's mean masses were 8% off for the electrons of 12 semiconductors and 13% off for the holes of nine, which were mostly too light."}, "notes": ["A carrier's mass is the harmonic mean over directions.", "The distance to the next band is the least at one k-point, among the states within 0.1 eV of the edge.", "Coordinates of k are in the reciprocal axes of the conventional cell.", "The remaining notes are on the crystal's structure and ground state.", "r²SCAN+rVV10 puts Cu's and Ag's filled d levels too high, so such a compound's gap is typically 0.6 to 1.1 eV too narrow, and can close."], "caution": "The crystal's structure or ground state is in some doubt; see the notes after the results.", "structure": {"cell": {"a": 6.392, "b": 13.908, "c": 5.556}, "sites": [["Rb", "4g", 0, 0.25, 0.2414], ["Cu", "4c", 0, 0, 0], ["Cd", "4b", 0.25, 0, 0.5], ["S", "8m", 0, 0.112, 0.7364]], "relaxed_in": "r²SCAN+rVV10", "starting_structure": "a calculated one from the Alexandria database"}, "values": {"electron_mass_mₑ": 0.42, "electron_masses_by_direction_mₑ": {"along b": 0.31, "along a": 0.42, "along c": 0.65}, "electron_density_of_states_mass_mₑ": 0.42, "effective_density_of_conduction_states_at_300_K_per_cm3": 7e+18, "conduction_bottom_at": "Γ", "distance_to_the_next_conduction_band_eV": 0.27, "hole_mass_mₑ": 1.5, "hole_masses_by_direction_mₑ": {"along b": 1.1, "along a": 1.6, "along c": 2.0}, "hole_density_of_states_mass_mₑ": 1.5, "effective_density_of_valence_states_at_300_K_per_cm3": 4.6e+19, "valence_top_at": "zone-boundary point k = (0, 0, 0.5)", "distance_to_the_next_valence_band_eV": 0.09}, "ground_state": {"method": "r²SCAN+rVV10", "program": "dft", "energy_above_hull_meV_per_atom": 15, "magnetic_order": "none"}, "notes_on_the_results": {"notes": ["The remaining notes are on the crystal's structure and ground state.", "The crystal's relaxation moved far from the starting structure.", "The crystal's relaxation began in space group P2/c with 10 atoms in the primitive cell, and ended within 0.03 Å of the higher symmetry of space group Cmme."]}, "run_times": {"this_property": ["r²SCAN+rVV10 single point with band energies, 6 runs (10 atoms, 36 k-points): from 5 s (bands at 73 k-points) to 18 s (bands at 260 k-points) on 16 vCPUs, summing to 64 s.", "BoltzTraP2, band interpolation and Boltzmann transport (10 atoms, 6 bands, 659 irreducible k-points): 28 s on 4 vCPUs (Intel Xeon).", "Together these used 19 vCPU-minutes."]}}